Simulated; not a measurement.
{"formula": "Dy2CdTe4", "space_group": "Fd-3m", "property": "orbital make-up of the electronic states", "method": {"name": "r²SCAN+rVV10, with Löwdin's projections of the states", "program": "our DFT code", "known_error": "In our tests on 61 crystals, our DFT code and VASP agreed within 0.05 eV on a centre and 1 point on a share nine times in ten, but another choice of orbitals often changes a share by 10 to 60% of itself, and typically moves a centre by 0.1 eV, or by 0.3 for an early metal's d and 0.7 for a metal's p."}, "notes": ["Our DFT code projects the states on free atoms' orbitals, made orthogonal by Löwdin's method, and our own script averages over energy, so counts and shares are approximate.", "A shell's centre is the mean energy of the middle 80% of its filled states, over all its element's atoms, and its marks are the means around their 10% and 90% points. Its count includes its share of the bonds, so a formally empty shell has one too.", "In our tests against measurement (in arXiv:1505.05245 and arXiv:2007.11150), r²SCAN put the d states of Zn and Cd 1.6 to 3.2 eV too high.", "Energies are from the valence-band top, and states are counted down to −17 eV. A shell may have gaps between its marks, so its centre is a mean and needn't be a level. Weight in a distant band can pull a mark far out, and the centre too.", "The shares of the highest filled and the lowest empty state are means over any states that are degenerate with them. Those within 0.3 eV can differ, since a flatter band nearby can outweigh that state.", "The rest of the states lies in shells that aren't named, such as most elements' outer s, or in no orbital, as between the atoms. Most metals' empty p shells aren't projected on, so their neighbours' counts and shares take in part of that weight.", "The d shell of Dy is wide enough to take in part of the neighbours' states, so its weight in the filled states can be too high.", "These states are calculated without spin–orbit coupling, which would split Te 5p, and could mix or swap the make-up of the band edges.", "The remaining notes are on the crystal's structure and ground state.", "Dy is calculated as trivalent, with its 4f electrons held in the core, so their moment and levels are left out. Its PAW file is pslibrary's, regenerated with an added f projector that was set by agreement with VASP.", "The ground state leaves out spin–orbit coupling, which may narrow or close its gap.", "Without spin–orbit coupling, a narrow gap in r²SCAN+rVV10 of a compound of Sb, Te, Hg or Tl can be too wide as well as too narrow."], "caution": "The crystal's structure or ground state is in some doubt; see the notes after the results.", "structure": {"origin_choice": 2, "cell": {"a": 12.503}, "sites": [["Dy", "16c", 0, 0, 0], ["Cd", "8b", 0.375, 0.375, 0.375], ["Te", "32e", 0.2447, 0.2447, 0.2447]], "relaxed_in": "r²SCAN+rVV10", "starting_structure": "a calculated one from the Materials Project"}, "values": {"filled_shells": {"Dy 5d": {"electrons_per_atom": 1.9, "centre_eV": null, "lower_mark_eV": null, "upper_mark_eV": -1.2}, "Cd 4d": {"electrons_per_atom": 10.0, "centre_eV": -8.58, "lower_mark_eV": -9.0, "upper_mark_eV": -8.5}, "Te 5s": {"electrons_per_atom": 1.7, "centre_eV": -10.6, "lower_mark_eV": -11.0, "upper_mark_eV": -9.1}, "Te 5p": {"electrons_per_atom": 4.7, "centre_eV": -1.97, "lower_mark_eV": -3.6, "upper_mark_eV": -0.8}}, "shares_within_0.3_eV_of_the_valence_band_top_percent": {"Te 5p": 93, "Dy 5d": 5, "Cd 4d": 1, "the rest": 2}, "shares_within_0.3_eV_of_the_conduction_band_bottom_percent": {"Dy 5d": 57, "Te 5p": 9, "Te 5s": 3, "the rest": 31}, "shares_of_the_highest_filled_state_percent": {"Te 5p": 98, "Cd 4d": 1, "the rest": 1}, "shares_of_the_lowest_empty_state_percent": {"Dy 5d": 60, "Te 5s": 4, "the rest": 36}}, "ground_state": {"method": "r²SCAN+rVV10", "program": "our DFT code", "energy_above_hull_meV_per_atom": 22, "magnetic_order_without_4f_moments": "none"}, "notes_on_the_results": {"notes": ["Part of Dy 5d lies far down, among the s bands, which pull its lower mark down to −9.3 eV, and can pull its centre too, which comes out at −2.69 eV, so neither is given as a value.", "The remaining notes are on the crystal's structure and ground state.", "A further run in VASP shows that spin–orbit coupling may open, close or invert a gap in the ground state."]}, "run_times": {"this_property": ["Our DFT code, r²SCAN+rVV10 single point with density of states (14 atoms, 4×4×4 k-mesh, 8×8×8 k-mesh for the density of states): 21 s on 16 vCPUs (AMD EPYC)."]}}